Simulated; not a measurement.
{"formula": "BaSc2S4", "space_group": "Pnma", "property": "Bader charges", "method": {"name": "r²SCAN, with Bader's analysis of the density", "program": "our DFT code", "known_error": "In our tests on over 100 crystals, our DFT code's and VASP's mean charges of an element differed by 0.01 e in the median, and by about 0.3 e at most, in perchlorates, where our DFT code's match a calculation with all the electrons."}, "notes": ["Sites are numbered by element in the order of the structure's list, and are given only where an element's atoms differ by 0.05 e or more.", "A Bader charge is not an oxidation state: in a salt it's usually smaller, and in an alloy it also counts how the atoms share the space.", "Our own script averages the atoms' charges, and gives any maximum of the density on a bond between two like atoms of a non-metal or metalloid to those atoms.", "The remaining notes are on the crystal's structure and ground state.", "The gap in r²SCAN is typically 20 to 30% too narrow, by our tests."], "structure": {"cell": {"a": 11.963, "b": 3.841, "c": 13.92}, "sites": [["Ba", "4c", 0.2404, 0.25, 0.1651], ["Sc", "4c", 0.0626, 0.25, 0.3929], ["Sc", "4c", 0.0776, 0.25, 0.9002], ["S", "4c", 0.0794, 0.25, 0.5746], ["S", "4c", 0.295, 0.25, 0.8503], ["S", "4c", 0.3824, 0.25, 0.5221], ["S", "4c", 0.475, 0.25, 0.2836]], "relaxed_in": "r²SCAN", "starting_structure": "a calculated one from the Alexandria database"}, "values": {"mean_charges_e": {"Ba": 1.47, "Sc": 1.89, "S": -1.31}, "charges_of_unlike_sites_e": {"S1": -1.29, "S2": -1.34, "S3": -1.31, "S4": -1.32}, "mean_basin_volumes_Å3": {"Ba": 24.7, "Sc": 10.4, "S": 28.6}}, "ground_state": {"method": "r²SCAN", "program": "our DFT code", "energy_above_hull_meV_per_atom": 0, "magnetic_order": "none"}, "run_times": {"this_property": ["Our DFT code, r²SCAN single point with Bader charges (28 atoms, 72 k-points): 16 s on 16 vCPUs (AMD EPYC)."]}}